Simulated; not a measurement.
{"formula": "Zn8Se7S", "space_group": "F-43m", "property": "point defect", "of": {"defect": "interstitial H"}, "method": {"name": "HSE06 supercell at one k-point, with the atoms relaxed from where r²SCAN left them after a search in PBEsol, and corrected for its size, with r²SCAN's changes of energy in a larger supercell of 128 atoms", "program": "VASP 6.6.1, with our DFT code for the band gap and the permittivities, and pydefect 0.10.1 for the correction", "known_error": "Hydrogen's levels were 0.09 eV from measured ones on average in eight semiconductors; those tests had no larger supercell and no relaxation in the hybrid."}, "notes": ["VASP then relaxed the perfect cell and four of the defect's structures in HSE06, on the same lattice. The perfect cell's atoms moved by up to 0.01 Å, which gained 0.00 eV, and the defect's structures were given the same moves beforehand. The valence-band top is the perfect cell's highest level, moved by r²SCAN's step from its k-point to the true top. The gap of 2.46 eV is HSE06's by our DFT code on r²SCAN's structure, less the 0.01 eV by which relaxing narrowed it at the cell's k-point.", "Only its likeliest places were calculated, so a lower one may have been missed. Only the nearest neighbours are listed, so longer bonds may be left out.", "The remaining notes are on the crystal's structure and ground state.", "The gap in r²SCAN is typically 20 to 30% too narrow, by our tests."], "caution": "Some of these results are doubtful; see the notes after them.", "values": {"host_band_gap_eV": 2.46, "stable_charges": [1, -1], "transition_levels": [{"charges": "+1/-1", "above_valence_band_eV": 1.83, "below_conduction_band_eV": 0.63}]}, "structure": {"cell": {"a": 11.264}, "sites": [["Zn", "16e", 0.1252, 0.1252, 0.1252], ["Zn", "16e", 0.6216, 0.6216, 0.6216], ["Se", "4a", 0, 0, 0], ["Se", "24g", 0.5006, 0.25, 0.25], ["S", "4b", 0.5, 0.5, 0.5]], "relaxed_in": "r²SCAN", "starting_structure": "an ordered model of a disordered alloy, made by putting other elements into a structure from the Materials Project or the Crystallography Open Database and relaxing it with the learned potential PET-OMat"}, "ground_state": {"method": "r²SCAN", "program": "our DFT code", "energy_above_hull_meV_per_atom": 5, "magnetic_order": "none"}, "notes_on_the_results": {"notes": ["Charges from +1 to −1 were calculated, in a supercell of 64 atoms whose images lie 11.3 Å apart. There, at one mean-value k-point, away from Γ, VASP relaxed 18 defect structures with PBEsol, and then, with r²SCAN, the best at each charge that the defect held. A relaxation stops, often at its first step in the second functional, once it is predicted to gain under 4 meV more in the first or 8 meV in the second, and that gain is counted. One that runs out of steps may have up to 50 meV left. The size correction (after Kumagai and Oba) uses a static permittivity of 9.4.", "With r²SCAN, VASP also relaxed the states that are stable or nearly so in a larger supercell, of 128 atoms whose images lie 15.9 Å apart, and corrected them likewise. That changed their energies by −0.04 eV at +1, −0.11 eV at 0 and +0.04 eV at −1. HSE06 wasn't run in that cell, and its energies at those charges are given the same changes.", "As the Fermi level rises through the gap, the defect's charge goes from +1 to −1. (+1/−1) lies 1.83 eV above the valence-band top and 0.63 eV below the conduction-band bottom. It takes more than one electron at once (negative U), and there the charge 0 lies 0.60 eV higher by a hydrogen-like estimate.", "Counting from the valence-band top, the study from r²SCAN's energies, in HSE06's gap of 2.47 eV on r²SCAN's structure, has (+1/−1) at 1.71 eV.", "At a charge of +1, it has 1 S at 1.33 Å, and one Zn atom has moved 0.9 Å away from it. At a charge of −1, it has 2 Zn at 1.71 to 1.77 Å.", "The defect's own relaxation in HSE06 gained 0.01 eV at +1, 0.01 eV at 0 and 0.01 eV at −1.", "From H₂ gas at 1000 K and 1 bar, whatever else that would form, H⁺ costs 0.48 eV with the Fermi level at the valence-band top.", "HSE06 often makes so wide a gap too narrow, by a few tenths of an eV or, in the widest, by over 2 eV, so levels may lie further from one edge or both than is given, and one just inside the true gap may be missed."]}, "run_times": {"this_property": ["Our DFT code, r²SCAN single point (16 atoms, 3×3×3 k-mesh): 11 s on 4 vCPUs (AMD EPYC).", "Our DFT code, HSE06 single point with band energies (16 atoms, 3×3×3 k-mesh, bands at 1 k-point): 40 s on 16 vCPUs (AMD EPYC).", "Our DFT code, r²SCAN single point with band energies (16 atoms, 4×4×4 k-mesh, bands at 4 k-points): 17 s on 4 vCPUs (AMD EPYC).", "Our DFT code, r²SCAN DFPT Γ-point phonons, permittivity and Born charges with their ground state (16 atoms, 4×4×4 k-mesh, further k-points of its own for the field's response): 63 s on 16 vCPUs (AMD EPYC).", "pydefect, finite-size charge corrections, 27 runs: 1 to 6 s each on 4 vCPUs, summing to 62 s.", "Its runs, timed or not, include those on the perfect crystal, and the semilocal search for the defect's structures."]}}